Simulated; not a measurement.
{"formula": "K2Cu2HgBr6", "space_group": "C2/m", "property": "spin–orbit splittings at the band edges", "method": {"name": "r²SCAN with spin–orbit coupling", "program": "dft", "known_error": "In our tests on 11 semiconductors with no atom heavier than tellurium, r²SCAN's split-off energies were typically 5% under the measured ones (in Carrier and Wei, arXiv:cond-mat/0403409), while its gaps are usually too narrow, and its spin splittings have had only one test against measurement (Sakano et al., arXiv:1205.3005)."}, "notes": ["The bands, and so the gap, were made self-consistent with spin–orbit coupling, with no atom moved.", "The crystal has an inversion, which with time reversal keeps every level twofold, so no band's spins are split.", "The remaining notes are on the crystal's structure and ground state.", "r²SCAN binds monovalent Cu in halides too weakly against divalent Cu and the metal, by 0.3 to 0.5 eV for each Cu atom in our tests against measurement. So it makes the real CuCl, CuBr and CuI unstable, and halides with less Cu too stable.", "r²SCAN+rVV10 puts Cu's and Ag's filled d levels too high, so such a compound's gap is typically 1 to 2 eV too narrow, and can close."], "structure": {"cell": {"a": 13.463, "b": 7.535, "c": 7.49, "beta": 120.53}, "sites": [["K", "4i", 0.2387, 0, 0.7101], ["Cu", "4i", 0.45, 0, 0.3006], ["Hg", "2a", 0, 0, 0], ["Br", "4i", 0.2499, 0, 0.1507], ["Br", "8j", 0.0586, 0.2495, 0.3106]], "relaxed_in": "r²SCAN+rVV10", "starting_structure": "a calculated one from the Alexandria database"}, "values": {"r²SCAN_gap_without_the_coupling_eV": 0.4, "r²SCAN_gap_with_the_coupling_eV": 0.4, "valence_top_at": "Γ", "conduction_bottom_at": "Γ", "valence_spin_splitting_meV": 0, "valence_spin_splitting_coefficient_α_eV_Å": 0, "conduction_spin_splitting_meV": 0, "conduction_spin_splitting_coefficient_α_eV_Å": 0}, "ground_state": {"method": "r²SCAN+rVV10", "program": "dft", "energy_above_hull_meV_per_atom": 60, "magnetic_order": "none"}, "notes_on_the_results": {"notes": ["Without the coupling, neither edge is a threefold level that lies clear of the other bands, so no split-off energy is given."]}, "run_times": {"this_property": ["r²SCAN single point, 2 runs (11 atoms): 8 s (3×3×3 k-mesh) and 19 s (120 k-points) on 4 vCPUs (Intel Xeon).", "r²SCAN single point with band energies (11 atoms, 72 k-points, bands at 116 k-points): 13 s on 16 vCPUs (Intel Xeon).", "r²SCAN single point with band energies (11 atoms, 72 k-points, bands at 5 k-points): 22 s on 4 vCPUs (Intel Xeon).", "r²SCAN+SOC single point with band energies (11 atoms, 48 k-points, with a search for the band edges over many further k-points): 20 s on 16 vCPUs (Intel Xeon).", "Together these used 12 vCPU-minutes."]}}